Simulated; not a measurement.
{"formula": "Sr2AlNbO6", "space_group": "Fm-3m", "property": "point defect", "of": {"defect": "Li on Sr's site"}, "method": {"name": "DD-RSH-CAM supercell at one k-point, with the atoms held where r²SCAN left them after a search in PBEsol, and corrected for its size", "program": "VASP 6.6.1, with our DFT code for the band gap and the permittivities, and pydefect 0.10.1 for the correction", "known_error": "Four deep acceptors' levels were 0.4 to 1.2 eV deeper than measured."}, "notes": ["Charges from +1 to −1 were calculated, in a supercell of 60 atoms whose images lie 9.5 Å apart. There, at one mean-value k-point, away from Γ, VASP relaxed ten defect structures with PBEsol, and then, with r²SCAN, the best at each charge that the defect held. A relaxation stops, often at its first step in the second functional, once it is predicted to gain under 4 meV more in the first or 8 meV in the second, and that gain is counted. One that runs out of steps may have up to 50 meV left. The size correction (after Kumagai and Oba) uses a static permittivity of 26.", "VASP then ran DD-RSH-CAM on three of the defect's structures and on the perfect cell, with the atoms held. Those are the states that were stable in r²SCAN or might become so, and the hybrid hasn't tested any other charge. The valence-band top is the perfect cell's highest level, moved by r²SCAN's step from its k-point to the true top, and the gap of 5.7 eV is DD-RSH-CAM's by our DFT code. DD-RSH-CAM's share of exact exchange falls from 100% at short range to 24% at long range, which is the inverse of the crystal's electronic permittivity, and is half way between at 0.3 Å. Where a band edge is made of d levels whose shell isn't full, DD-RSH-CAM's gap can be far too wide: by 1 to 3 eV in the monoxides from MnO to NiO (Liu et al., 2020, J. Phys.: Condens. Matter 32, 015502). In our tests it is 0.7 eV too wide in TiO₂, whose shell is empty, and in LiCoO₂, whose cobalt has no moment, it is 6.5 eV where HSE06 gives 4.2.", "This Li has no valence electron left to give once the defect's charge is −1, so at +1 the further holes are on the host's atoms. Only the nearest neighbours are listed, so longer bonds may be left out.", "The remaining notes are on the crystal's structure and ground state.", "In a wide-gap oxide of Ti, V, Nb, Ta, Mo or W, the gap in r²SCAN is typically 0 to 15% below the measured edge of absorption, by our tests."], "caution": "Some of these results are doubtful; see the notes after them.", "structure": {"cell": {"a": 7.788}, "sites": [["Sr", "8c", 0.25, 0.25, 0.25], ["Al", "4a", 0, 0, 0], ["Nb", "4b", 0.5, 0.5, 0.5], ["O", "24e", 0.2455, 0, 0]], "relaxed_in": "r²SCAN", "starting_structure": "a calculated one from the Materials Cloud three-dimensional crystals database, as copied in the data set Massive Atomic Diversity"}, "values": {"host_band_gap_eV": 5.73, "stable_charges": [1, 0, -1], "transition_levels": [{"charges": "+1/0", "above_valence_band_eV": 1.11, "below_conduction_band_eV": 4.62}, {"charges": "0/-1", "above_valence_band_eV": 1.13, "below_conduction_band_eV": 4.6}]}, "ground_state": {"method": "r²SCAN", "program": "our DFT code", "energy_above_hull_meV_per_atom": 0, "magnetic_order": "none"}, "notes_on_the_results": {"notes": ["As the Fermi level rises through the gap, the defect's charge goes from +1 to 0, then −1. (+1/0) lies 1.11 eV above the valence-band top and 4.62 eV below the conduction-band bottom. (0/−1) lies 1.13 eV above the valence-band top and 4.60 eV below the conduction-band bottom.", "Counting from the valence-band top, the study from r²SCAN's energies, in HSE06's gap of 4.5 eV, has (+1/0) unsettled at 0.15 eV; (0/−1) at 0.43 eV. That puts (0/−1) 4.08 eV below HSE06's conduction-band bottom. That study's energy at a charge of 0 isn't plain r²SCAN's, whose self-interaction tends to spread a carrier. The trapped hole's energy is taken from its orbital, as calculated in the same structure without that carrier.", "At a charge of −1, it has 7 O at 2.19 to 2.95 Å, where Sr had 12 O at 2.75 Å (of which 5 O are now 2.97 to 3.48 Å away), and lies 0.9 Å off the site. At a charge of 0, with one unpaired electron and 70% of the atoms' spin on one O, it has 6 O at 2.07 to 2.76 Å, where Sr had 12 O at 2.75 Å (of which 6 O are now 3.11 to 3.52 Å away), and lies 0.8 Å off the site. At a charge of +1, it has 7 O at 2.10 to 2.95 Å, where Sr had 12 O at 2.75 Å (of which 5 O are now 2.96 to 3.43 Å away), and lies 0.7 Å off the site, and one O atom has moved 1.1 Å towards the defect's site, and two O have formed a bond of 1.54 Å.", "At a charge of +1, DD-RSH-CAM leaves a force of 1.8 eV/Å, net of any in the perfect cell, on an atom, so that state might gain up to some tenths of an eV by relaxing. With self-interaction taken out, the study in r²SCAN traps a hole 0.43 eV from the valence-band top, at a charge of 0. Methods can differ by half an eV or more on such a carrier, even on one structure.", "The charge 0 is stable by only 0.01 eV, which is within this method's error, so it may not be stable at all. In the study in r²SCAN, the last hole at a charge of +1 is bound hardly more deeply, if at all, than one that traps itself in the perfect crystal, which gains perhaps 0.22 eV with its self-interaction avoided. So it may belong or pass to the host, and that charge may not be stable."]}, "run_times": {"this_property": ["Our DFT code, r²SCAN DFPT permittivity and Born charges with their ground state (10 atoms, 4×4×4 k-mesh, further k-points of its own for the field's response): 11 s on 4 vCPUs (AMD EPYC).", "Our DFT code, RPA@r²SCAN dielectric matrix at one q-point with its ground state (10 atoms, 4 k-points, 1,060 empty bands, 150 eV screening cutoff): 9 s on 16 vCPUs (Intel Xeon).", "Our DFT code, DD-RSH-CAM single point (10 atoms, 4×4×4 k-mesh): 14 s on 16 vCPUs (Intel Xeon).", "Our DFT code, r²SCAN single point (10 atoms, 4×4×4 k-mesh): 4 s on 4 vCPUs (Intel Xeon 6975P-C).", "Our DFT code, HSE06 single point (10 atoms, 4×4×4 k-mesh): 8 s on 16 vCPUs (Intel Xeon).", "Our DFT code, r²SCAN single point with band energies (10 atoms, 6×6×6 k-mesh, bands at 4 k-points): 6 s on 4 vCPUs (Intel Xeon 6975P-C).", "Our DFT code, r²SCAN DFPT Γ-point phonons, permittivity and Born charges with their ground state (10 atoms, 4×4×4 k-mesh, further k-points of its own for the field's response): 24 s on 4 vCPUs (AMD EPYC).", "pydefect, finite-size charge corrections, 21 runs: 2 to 4 s each on 4 vCPUs (AMD EPYC), summing to 54 s.", "Its runs, timed or not, include those on the perfect crystal, and the semilocal search for the defect's structures."]}}